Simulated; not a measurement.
{"formula": "Cu2ZrTeSeS", "space_group": "C2/m", "property": "refractive index and optical absorption", "method": {"name": "r²SCAN by independent particles, moved to HSE06's gap, without excitons, local fields, phonons or spin–orbit coupling", "program": "dft", "known_error": "In our tests on 54 crystals with direct gaps over 1.2 eV, it missed the refractive index measured below the gap by 3% on average, while Abbe numbers were about a quarter too high, and absorption near the edge was often only half the measured."}, "notes": ["The onsets share the error of HSE06's gap. In our tests on nine compounds of Cu with an early transition metal, HSE06 was usually too wide, by 0.3 eV on average, and in two such oxides of Ag it was within 0.25.", "Coordinates of k are in the reciprocal axes of the conventional cell.", "The remaining notes are on the crystal's structure and ground state.", "r²SCAN puts Cu's and Ag's filled d levels too high, so such a compound's gap is typically 0.6 to 1.1 eV too narrow, and can close."], "caution": "Some of these results are doubtful; see the notes after them.", "values": {"refractive_index_at_long_wavelengths": 3.29, "electronic_permittivity": 10.8, "refractive_index_at_589_nm": 4.08, "refractive_index_at_589_nm_by_polarisation": {"at 25° from a": 3.69, "along b": 3.9, "at 19° from c": 4.6}, "birefringence_at_long_wavelengths": 0.192, "birefringence_at_589_nm": 0.914, "abbe_number": null, "onset_of_direct_absorption_at_1_per_μm_eV": 1.06, "onset_above_band_gap_eV": 0.33, "onset_of_direct_absorption_at_10_per_μm_eV": 1.92, "direct_absorption_at_589_nm_per_μm": 13, "efficiency_of_an_ideal_solar_cell_0.5_μm_thick_by_direct_absorption_percent": 18.5}, "structure": {"cell": {"a": 19.241, "b": 3.913, "c": 6.917, "beta": 96.8}, "sites": [["Cu", "4i", 0.0418, 0, 0.1625], ["Cu", "4i", 0.2861, 0, 0.5693], ["Zr", "4i", 0.3543, 0, 0.9557], ["Te", "4i", 0.4197, 0, 0.6145], ["Se", "4i", 0.2467, 0, 0.2179], ["S", "4i", 0.0841, 0, 0.8671]], "relaxed_in": "r²SCAN", "starting_structure": "a calculated one from the Open Quantum Materials Database"}, "ground_state": {"method": "r²SCAN", "program": "dft", "energy_above_hull_meV_per_atom": 45, "magnetic_order": "none"}, "notes_on_the_results": {"notes": ["Every transition is moved up by 0.48 eV, which makes the least direct gap 0.86 eV, as in HSE06. The band gap in HSE06 is 0.73 eV, and without phonons nothing is absorbed between the two.", "The transition across r²SCAN's least direct gap, at the zone-boundary point k = (1, 0, 0), is weak: its Kane energy 2|p|²/m is 0.05 eV, as a mean over polarisations. The first transition at that point whose mean Kane energy is 1 eV or more lies 0.69 eV higher.", "Some polarisation reaches 1 per μm at 0.93 eV, and at 1.51 eV all of them do, a spread of 0.58 eV. The first polarisation lies along b and the last at 20° from c, 90° apart.", "Up to 8 eV, the mean ε₂, smoothed by 0.1 eV, has a peak of 14 at 2.6 eV.", "Light of 589 nm lies above the direct gap, so the index there is the real part of a complex one, which we haven't tested and which can change fast with the wavelength. The mean index rises by 0.0404 from 656 to 486 nm, for an Abbe number of 76.4, which doesn't count, since the crystal absorbs at or near those wavelengths.", "Sunlight (AM1.5G) offers 58.7 mA/cm² above the band gap of 0.73 eV, of which a film 500 nm thick on a mirror, with no reflection at its front, absorbs 44.9 by direct transitions. With only the radiative loss of a perfect absorber with that gap, a film's efficiency would be 18.5%. That is as uncertain as the absorption near the edge.", "The shift exceeds the gap that it corrects, so the strength of the absorption near the edge is uncertain. If p, d or f levels of Te form a band edge, spin–orbit coupling mixes them, which can brighten a weak or forbidden transition, though not one that parity forbids, and can shrink the spread between polarisations."]}, "run_times": {"this_property": ["HSE06 single point with band energies, 2 runs (12 atoms, 64 k-points, bands at 5 k-points): 54 to 57 s each on 16 vCPUs.", "HSE06 single point (12 atoms, 64 k-points): 48 s on 16 vCPUs (Intel Xeon).", "r²SCAN single point with independent-particle optics (12 atoms, 135 k-points, 148 bands, k·p interpolation between the k-points): 62 s on 4 vCPUs (AMD EPYC).", "r²SCAN single point with independent-particle optics (12 atoms, 135 k-points, 1 k-point for the optics, 26 empty bands): 26 s on 4 vCPUs (AMD EPYC).", "Together these used 48 vCPU-minutes."]}}